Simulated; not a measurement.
{"material": "amorphous Hf₈₈La₁₂ oxide", "nominal_atomic_percent": {"Hf": 29.93, "La": 4.08, "O": 65.99}, "how_its_cells_were_made": "The learned potential PET-MAD-S 1.6 cooled 6 melts of about 100 atoms (starting temperature 4400 to 4500 K) at 96 to 99 K/ps, with its pressure corrected to DFT's, to 45% of their starting temperature, and then to 300 K in a few ps. VASP, in r²SCAN+rVV10 without spin, then relaxed each glass's atoms and volume at 0 K. Springs kept the hot anions from pairing. So fast a quench leaves more disorder than a real glass has, and the composition may really crystallise or unmix.", "cells": 6, "density": {"method": "The volume that VASP's r²SCAN+rVV10 gave after the learned potential's quench.", "known_error": "It was 4% from the measured density (root mean square) in 45 oxide glasses and dense films.", "g_per_cm3": 9.02}, "thermal_conductivity": {"method": "Calculated by the harmonic theory of Allen and Feldman, in r²SCAN+rVV10 without spin, by our plane-wave PAW DFT code. That relaxed each cell's atoms again at its volume, to 0.003 eV/Å, and found its force constants by perturbation theory, at 500 eV and Γ. They were interpolated to 4×4×4 wavevectors, with the long-ranged forces of the Born charges. A mode's diffusivity sums its couplings to the others by the heat flux, and we gave that sum's delta function a Gaussian's standard deviation of 1.1 meV, which is four spacings of the lower half of the modes. The modes have Bose–Einstein statistics, and the structure is frozen at every temperature. Anharmonicity, the long free paths of sound waves, any electrons' heat and a film's interfaces are left out.", "known_error": "It usually reads low, and it failed its check on films. For about 55 bulk oxide glasses at room temperature, it gave a median 0.8 of the measured value, and 0.65 to 1.1 for eight in ten. About a quarter of those were measured as diffusivities, which we multiplied by our own heat capacities. For 19 oxide and nitride films the median was 0.8 too, but that range was 0.5 to 1.6, and it predicted the changes between one laboratory's films no better than assuming none. In–Zn and In–Ga–Zn oxides read 0.45 to 0.75, and no oxide of Hf or Zr could be checked. Other temperatures are nearly unchecked, and the cold values can be much lower still, as Si₃N₄'s was at 100 K.", "numerical_tests": "In tests on three to fourteen oxide cells each, other k-points, a higher cutoff or HSE06 moved the value at 300 K by under 2%. Twice the atoms moved Al₂O₃'s by 2%, and SiO₂'s by −1 ± 8%. VASP's force constants, with our own sum, agreed within 3% in two cells.", "cautions": ["Some of these results are doubtful; see the notes after them."], "at_300_k_w_per_m_k": 0.816, "its_standard_error_over_the_cells": 0.009, "by_cell_at_300_k_w_per_m_k": {"1": 0.831, "2": 0.839, "3": 0.806, "4": 0.833, "5": 0.811, "6": 0.778}, "thermal_diffusivity_at_300_k_mm2_per_s": 0.329, "by_temperature_w_per_m_k": {"100 K": 0.41, "150 K": 0.561, "200 K": 0.675, "250 K": 0.757, "300 K": 0.816, "400 K": 0.889, "500 K": 0.929, "600 K": 0.954}, "notes_on_the_results": {"cautions": ["In cell 4, some interpolated modes away from Γ are imaginary, and are left out."]}}, "minimum_thermal_conductivity": {"method": "Cahill and Pohl's formula, for comparison, with the speeds of sound from Voigt's averages of VASP's r²SCAN+rVV10 elastic constants. For those a learned potential proposed how the ions follow a strain.", "known_error": "For about 75 oxides and nitrides, the value at 300 K was a median 1.0 times the measured one, and 0.7 to 1.6 for eight in ten. Such cells' Young's moduli average about a fifth under the measured ones, so the speeds are probably a tenth low.", "longitudinal_and_transverse_speeds_km_per_s": [4.7, 2.41], "at_300_k_w_per_m_k": 0.88, "at_high_temperature_w_per_m_k": 0.97}, "thermodynamics": {"method": "Our harmonic sums over the same r²SCAN+rVV10 modes of our DFT code, at constant volume.", "known_error": "They weren't checked against measurements. They leave out anharmonicity, expansion, the glass transition and the configurational entropy.", "heat_capacity_j_per_g_k": {"100 K": 0.12, "150 K": 0.176, "200 K": 0.219, "250 K": 0.252, "300 K": 0.275, "400 K": 0.305, "500 K": 0.322, "600 K": 0.332}, "vibrational_entropy_at_300_k_j_per_k_and_mole_of_atoms": 21.1, "zero_point_energy_mev_per_atom": 65.5}, "vibrations": {"method": "Our sums over the same harmonic r²SCAN+rVV10 modes and Allen–Feldman diffusivities of our DFT code, with the cells pooled. A participation ratio is 1 where all atoms share a mode's energy equally.", "known_error": "They weren't checked against measurements. In four cells of various glasses, VASP's wavenumbers agreed within about 5 cm⁻¹ (root mean square). So small a cell describes the lowest band poorly, and overstates a localised mode's participation ratio.", "columns": ["per cent of the modes", "their mean diffusivity in mm²/s", "per cent of the conductivity at 300 K", "their mean participation ratio at Γ", "per cent of the infrared intensity at Γ, by the Born charges of every cell"], "by_wavenumber_per_cm": {"0 to 50": [2.1, 0.71, 6.0, 0.17, 0.2], "50 to 100": [8.9, 0.451, 15.7, 0.24, 1.0], "100 to 150": [10.8, 0.387, 16.0, 0.27, 1.8], "150 to 200": [9.5, 0.317, 11.3, 0.33, 3.4], "200 to 250": [8.1, 0.24, 7.0, 0.35, 6.7], "250 to 300": [6.8, 0.262, 6.1, 0.33, 13.2], "300 to 350": [6.3, 0.299, 6.2, 0.32, 15.0], "350 to 400": [6.8, 0.313, 6.5, 0.32, 14.6], "400 to 450": [6.9, 0.322, 6.3, 0.33, 12.5], "450 to 500": [7.0, 0.299, 5.5, 0.31, 9.4], "500 to 550": [6.6, 0.284, 4.5, 0.3, 7.2], "550 to 600": [5.4, 0.29, 3.5, 0.3, 6.2], "600 to 650": [4.3, 0.269, 2.3, 0.27, 3.3], "650 to 700": [3.1, 0.265, 1.5, 0.25, 1.6], "700 to 750": [3.3, 0.23, 1.2, 0.23, 1.7], "750 to 800": [2.7, 0.132, 0.5, 0.14, 1.1], "800 to 850": [1.0, 0.06, 0.1, 0.07, 0.7], "850 to 900": [0.2, 0.049, 0.0, 0.02, 0.4]}}, "dielectric_response": {"method": "Perturbation theory in r²SCAN+rVV10 by our DFT code, on a shifted 2×2×2 mesh, with the ions' part from the harmonic modes at Γ. One soft mode can dominate that part in a cell, so these are medians over every cell.", "known_error": "These weren't themselves checked against measurements. In 356 oxide cells both constants were a median 2% above those of a method in VASP, whose static constant erred by about 25% against measured oxides. That one was 1.6 to 1.8 times too high for five of nine films with much La or Zr, and only 0.4 to 0.6 of the four highest measured constants, those of Nb₂O₅, SrTa₂O₆, LaLuO₃ and a bismuth borate.", "electronic_dielectric_constant": 4.34, "static_dielectric_constant": 20.7, "mean_born_charges_e": {"Hf": 4.96, "La": 4.29, "O": -2.51}}, "run_times": ["r²SCAN+rVV10 relaxation, perturbation theory with a field and Allen–Feldman sums in our DFT code, 6 runs (100 atoms): 836 to 1,056 s each on 16 vCPUs (AMD EPYC)."]}